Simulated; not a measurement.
{"formula": "CaLa2B10O19", "space_group": "C2", "property": "infrared spectrum", "method": {"name": "r²SCAN, from the harmonic vibrations at Γ and the Born charges", "program": "dft", "known_error": "In our tests of r²SCAN on 200 measured infrared and Raman lines of 41 crystals, half of the frequencies were within 1.6% and nine in ten within 7%, soft ones worst, but no intensity was compared with a measurement."}, "notes": ["By symmetry, the optical modes are 46A + 47B, seen in both Raman and infrared spectra.", "Only a few kinds of bond are examined in naming a mode's motion, so it may also stretch others.", "The lines are at their harmonic, transverse frequencies. Stability away from Γ wasn't calculated. Intensities are areas, averaged over directions and for a mole of the formula as it's written. A relative one has the largest as 100. Brackets give the direction of the field that is absorbed. Only the main shares of the kinetic energy are given.", "The remaining notes are on the crystal's structure and ground state.", "The gap in r²SCAN is typically 20 to 30% too narrow, by our tests."], "caution": "Some of these results are doubtful; see the notes after them.", "structure": {"cell": {"a": 11.046, "b": 6.572, "c": 9.118, "beta": 91.44}, "sites": [["Ca", "2a", 0, -0.0035, 0], ["La", "4c", 0.1625, 0.184, 0.6417], ["B", "4c", 0.0384, 0.5083, 0.3383], ["B", "4c", 0.0663, 0.877, 0.3735], ["B", "4c", 0.1151, 0.7452, 0.7706], ["B", "4c", 0.1726, 0.1973, 0.2916], ["B", "4c", 0.2325, 0.2059, 0.0285], ["O", "2b", 0, 0.9503, 0.5], ["O", "4c", 0.0164, 0.8937, 0.7539], ["O", "4c", 0.0708, 0.3088, 0.366], ["O", "4c", 0.0728, 0.5389, 0.7231], ["O", "4c", 0.1104, 0.6629, 0.3872], ["O", "4c", 0.1451, 0.1838, 0.1354], ["O", "4c", 0.1488, 0.7398, 0.9273], ["O", "4c", 0.1772, 0.997, 0.363], ["O", "4c", 0.1943, 0.1853, 0.8886], ["O", "4c", 0.2164, 0.8092, 0.6809]], "relaxed_in": "r²SCAN", "starting_structure": "a measured one from the Crystallography Open Database"}, "values": {"infrared_active_lines": 93, "strongest_line_cm-1": 1406, "its_intensity_km_per_mol": 3900, "total_intensity_km_per_mol": 31338, "highest_polar_longitudinal_frequency_cm-1": 1520, "lines": [{"frequency_cm-1": 76, "symmetry": "B (⊥ b)", "relative_intensity": 0, "raman_active": true, "kinetic_energy": "La 48%, O 39%"}, {"frequency_cm-1": 89, "symmetry": "A (∥ b)", "relative_intensity": 0, "raman_active": true, "kinetic_energy": "La 59%, O 28%"}, {"frequency_cm-1": 119, "symmetry": "A (∥ b)", "relative_intensity": 0, "raman_active": true, "kinetic_energy": "La 64%, O 21%"}, {"frequency_cm-1": 124, "symmetry": "B (⊥ b)", "relative_intensity": 3, "raman_active": true, "kinetic_energy": "O 64%, La 23%"}, {"frequency_cm-1": 128, "symmetry": "A (∥ b)", "relative_intensity": 3, "raman_active": true, "kinetic_energy": "O 53%, La 30%"}, {"frequency_cm-1": 137, "symmetry": "B (⊥ b)", "relative_intensity": 0, "raman_active": true, "kinetic_energy": "O 47%, Ca 24%, La 22%"}, {"frequency_cm-1": 139, "symmetry": "A (∥ b)", "relative_intensity": 0, "raman_active": true, "kinetic_energy": "La 55%, Ca 23%, O 18%"}, {"frequency_cm-1": 144, "symmetry": "B (⊥ b)", "relative_intensity": 1, "raman_active": true, "kinetic_energy": "O 45%, La 41%"}, {"frequency_cm-1": 163, "symmetry": "B (⊥ b)", "relative_intensity": 12, "raman_active": true, "kinetic_energy": "O 52%, La 38%"}, {"frequency_cm-1": 165, "symmetry": "B (⊥ b)", "relative_intensity": 5, "raman_active": true, "kinetic_energy": "O 48%, La 33%"}, {"frequency_cm-1": 166, "symmetry": "A (∥ b)", "relative_intensity": 1, "raman_active": true, "kinetic_energy": "O 69%, La 20%"}, {"frequency_cm-1": 173, "symmetry": "A (∥ b)", "relative_intensity": 5, "raman_active": true, "kinetic_energy": "O 67%, La 15%"}, {"frequency_cm-1": 187, "symmetry": "B (⊥ b)", "relative_intensity": 0, "raman_active": true, "kinetic_energy": "O 82%"}, {"frequency_cm-1": 195, "symmetry": "A (∥ b)", "relative_intensity": 3, "raman_active": true, "kinetic_energy": "O 78%"}, {"frequency_cm-1": 199, "symmetry": "A (∥ b)", "relative_intensity": 3, "raman_active": true, "kinetic_energy": "O 68%, Ca 25%"}, {"frequency_cm-1": 214, "symmetry": "B (⊥ b)", "relative_intensity": 1, "raman_active": true, "kinetic_energy": "O 88%"}, {"frequency_cm-1": 220, "symmetry": "B (⊥ b)", "relative_intensity": 11, "raman_active": true, "kinetic_energy": "Ca 41%, O 39%"}, {"frequency_cm-1": 223, "symmetry": "A (∥ b)", "relative_intensity": 0, "raman_active": true, "kinetic_energy": "O 86%"}, {"frequency_cm-1": 236, "symmetry": "A (∥ b)", "relative_intensity": 1, "raman_active": true, "kinetic_energy": "O 72%"}, {"frequency_cm-1": 255, "symmetry": "A (∥ b)", "relative_intensity": 0, "raman_active": true, "kinetic_energy": "O 89%"}, {"frequency_cm-1": 258, "symmetry": "B (⊥ b)", "relative_intensity": 2, "raman_active": true, "kinetic_energy": "O 86%"}, {"frequency_cm-1": 272, "symmetry": "B (⊥ b)", "relative_intensity": 5, "raman_active": true, "kinetic_energy": "Ca 67%, O 28%"}, {"frequency_cm-1": 300, "symmetry": "B (⊥ b)", "relative_intensity": 1, "raman_active": true, "kinetic_energy": "O 86%"}, {"frequency_cm-1": 303, "symmetry": "B (⊥ b)", "relative_intensity": 0, "raman_active": true, "kinetic_energy": "O 85%"}, {"frequency_cm-1": 319, "symmetry": "A (∥ b)", "relative_intensity": 0, "raman_active": true, "kinetic_energy": "O 88%"}, {"frequency_cm-1": 368, "symmetry": "A (∥ b)", "relative_intensity": 0, "raman_active": true, "kinetic_energy": "O 84%"}, {"frequency_cm-1": 374, "symmetry": "B (⊥ b)", "relative_intensity": 2, "raman_active": true, "kinetic_energy": "O 84%"}, {"frequency_cm-1": 376, "symmetry": "A (∥ b)", "relative_intensity": 0, "raman_active": true, "kinetic_energy": "O 91%"}, {"frequency_cm-1": 380, "symmetry": "B (⊥ b)", "relative_intensity": 0, "raman_active": true, "kinetic_energy": "O 88%"}, {"frequency_cm-1": 396, "symmetry": "A (∥ b)", "relative_intensity": 0, "raman_active": true, "kinetic_energy": "O 88%"}, {"frequency_cm-1": 397, "symmetry": "B (⊥ b)", "relative_intensity": 0, "raman_active": true, "kinetic_energy": "O 84%"}, {"frequency_cm-1": 408, "symmetry": "A (∥ b)", "relative_intensity": 1, "raman_active": true, "kinetic_energy": "O 91%"}, {"frequency_cm-1": 427, "symmetry": "B (⊥ b)", "relative_intensity": 0, "raman_active": true, "kinetic_energy": "O 90%"}, {"frequency_cm-1": 435, "symmetry": "B (⊥ b)", "relative_intensity": 0, "raman_active": true, "kinetic_energy": "O 86%"}, {"frequency_cm-1": 448, "symmetry": "A (∥ b)", "relative_intensity": 0, "raman_active": true, "kinetic_energy": "O 88%"}, {"frequency_cm-1": 481, "symmetry": "A (∥ b)", "relative_intensity": 0, "raman_active": true, "kinetic_energy": "O 88%"}, {"frequency_cm-1": 484, "symmetry": "B (⊥ b)", "relative_intensity": 0, "raman_active": true, "kinetic_energy": "O 86%"}, {"frequency_cm-1": 502, "symmetry": "A (∥ b)", "relative_intensity": 0, "raman_active": true, "kinetic_energy": "O 86%"}, {"frequency_cm-1": 522, "symmetry": "A (∥ b)", "relative_intensity": 0, "raman_active": true, "kinetic_energy": "O 90%"}, {"frequency_cm-1": 523, "symmetry": "B (⊥ b)", "relative_intensity": 1, "raman_active": true, "kinetic_energy": "O 79%, B 19%"}, {"frequency_cm-1": 552, "symmetry": "B (⊥ b)", "relative_intensity": 1, "raman_active": true, "kinetic_energy": "O 82%, B 17%"}, {"frequency_cm-1": 555, "symmetry": "A (∥ b)", "relative_intensity": 0, "raman_active": true, "kinetic_energy": "O 75%, B 24%"}, {"frequency_cm-1": 580, "symmetry": "B (⊥ b)", "relative_intensity": 6, "raman_active": true, "kinetic_energy": "O 63%, B 37%"}, {"frequency_cm-1": 594, "symmetry": "A (∥ b)", "relative_intensity": 0, "raman_active": true, "kinetic_energy": "O 70%, B 30%"}, {"frequency_cm-1": 602, "symmetry": "A (∥ b)", "relative_intensity": 0, "raman_active": true, "kinetic_energy": "O 69%, B 31%"}, {"frequency_cm-1": 603, "symmetry": "B (⊥ b)", "relative_intensity": 0, "raman_active": true, "kinetic_energy": "O 73%, B 27%"}, {"frequency_cm-1": 618, "symmetry": "B (⊥ b)", "relative_intensity": 0, "raman_active": true, "kinetic_energy": "O 72%, B 28%"}, {"frequency_cm-1": 627, "symmetry": "A (∥ b)", "relative_intensity": 2, "raman_active": true, "kinetic_energy": "O 66%, B 34%"}, {"frequency_cm-1": 645, "symmetry": "B (⊥ b)", "relative_intensity": 5, "raman_active": true, "kinetic_energy": "O 68%, B 32%"}, {"frequency_cm-1": 654, "symmetry": "A (∥ b)", "relative_intensity": 1, "raman_active": true, "kinetic_energy": "O 54%, B 46%"}, {"frequency_cm-1": 663, "symmetry": "B (⊥ b)", "relative_intensity": 3, "raman_active": true, "kinetic_energy": "O 71%, B 29%"}, {"frequency_cm-1": 673, "symmetry": "A (∥ b)", "relative_intensity": 3, "raman_active": true, "kinetic_energy": "B 51%, O 49%"}, {"frequency_cm-1": 708, "symmetry": "B (⊥ b)", "relative_intensity": 0, "raman_active": true, "kinetic_energy": "B 66%, O 34%"}, {"frequency_cm-1": 717, "symmetry": "B (⊥ b)", "relative_intensity": 2, "raman_active": true, "kinetic_energy": "B 67%, O 33%"}, {"frequency_cm-1": 719, "symmetry": "A (∥ b)", "relative_intensity": 9, "raman_active": true, "kinetic_energy": "O 67%, B 33%"}, {"frequency_cm-1": 736, "symmetry": "A (∥ b)", "relative_intensity": 0, "raman_active": true, "kinetic_energy": "O 56%, B 44%"}, {"frequency_cm-1": 742, "symmetry": "B (⊥ b)", "relative_intensity": 18, "raman_active": true, "kinetic_energy": "O 75%, B 25%"}, {"frequency_cm-1": 755, "symmetry": "B (⊥ b)", "relative_intensity": 6, "raman_active": true, "kinetic_energy": "O 90%"}, {"frequency_cm-1": 758, "symmetry": "A (∥ b)", "relative_intensity": 0, "raman_active": true, "kinetic_energy": "O 82%, B 18%"}, {"frequency_cm-1": 781, "symmetry": "A (∥ b)", "relative_intensity": 1, "raman_active": true, "kinetic_energy": "O 75%, B 25%"}, {"frequency_cm-1": 816, "symmetry": "B (⊥ b)", "relative_intensity": 2, "raman_active": true, "kinetic_energy": "O 56%, B 44%", "motion": "stretches B–O"}, {"frequency_cm-1": 818, "symmetry": "B (⊥ b)", "relative_intensity": 9, "raman_active": true, "kinetic_energy": "O 69%, B 31%"}, {"frequency_cm-1": 829, "symmetry": "A (∥ b)", "relative_intensity": 10, "raman_active": true, "kinetic_energy": "O 69%, B 31%"}, {"frequency_cm-1": 846, "symmetry": "A (∥ b)", "relative_intensity": 0, "raman_active": true, "kinetic_energy": "B 56%, O 44%", "motion": "stretches B–O"}, {"frequency_cm-1": 854, "symmetry": "B (⊥ b)", "relative_intensity": 3, "raman_active": true, "kinetic_energy": "B 51%, O 49%", "motion": "stretches B–O"}, {"frequency_cm-1": 897, "symmetry": "A (∥ b)", "relative_intensity": 15, "raman_active": true, "kinetic_energy": "B 53%, O 47%", "motion": "stretches B–O"}, {"frequency_cm-1": 906, "symmetry": "B (⊥ b)", "relative_intensity": 17, "raman_active": true, "kinetic_energy": "B 57%, O 43%", "motion": "stretches B–O"}, {"frequency_cm-1": 913, "symmetry": "A (∥ b)", "relative_intensity": 39, "raman_active": true, "kinetic_energy": "B 54%, O 46%", "motion": "stretches B–O"}, {"frequency_cm-1": 916, "symmetry": "B (⊥ b)", "relative_intensity": 45, "raman_active": true, "kinetic_energy": "O 51%, B 49%", "motion": "stretches B–O"}, {"frequency_cm-1": 932, "symmetry": "B (⊥ b)", "relative_intensity": 93, "raman_active": true, "kinetic_energy": "B 50%, O 50%", "motion": "stretches B–O"}, {"frequency_cm-1": 932, "symmetry": "A (∥ b)", "relative_intensity": 38, "raman_active": true, "kinetic_energy": "B 61%, O 38%", "motion": "stretches B–O"}, {"frequency_cm-1": 953, "symmetry": "B (⊥ b)", "relative_intensity": 46, "raman_active": true, "kinetic_energy": "B 53%, O 47%", "motion": "stretches B–O"}, {"frequency_cm-1": 958, "symmetry": "A (∥ b)", "relative_intensity": 27, "raman_active": true, "kinetic_energy": "B 52%, O 48%", "motion": "stretches B–O"}, {"frequency_cm-1": 972, "symmetry": "A (∥ b)", "relative_intensity": 0, "raman_active": true, "kinetic_energy": "B 55%, O 45%", "motion": "stretches B–O"}, {"frequency_cm-1": 973, "symmetry": "B (⊥ b)", "relative_intensity": 2, "raman_active": true, "kinetic_energy": "B 54%, O 46%", "motion": "stretches B–O"}, {"frequency_cm-1": 1005, "symmetry": "B (⊥ b)", "relative_intensity": 16, "raman_active": true, "kinetic_energy": "O 71%, B 29%", "motion": "stretches B–O"}, {"frequency_cm-1": 1026, "symmetry": "A (∥ b)", "relative_intensity": 2, "raman_active": true, "kinetic_energy": "B 59%, O 41%", "motion": "stretches B–O"}, {"frequency_cm-1": 1058, "symmetry": "B (⊥ b)", "relative_intensity": 27, "raman_active": true, "kinetic_energy": "O 52%, B 48%", "motion": "stretches B–O"}, {"frequency_cm-1": 1071, "symmetry": "A (∥ b)", "relative_intensity": 20, "raman_active": true, "kinetic_energy": "B 64%, O 36%", "motion": "stretches B–O"}, {"frequency_cm-1": 1098, "symmetry": "A (∥ b)", "relative_intensity": 4, "raman_active": true, "kinetic_energy": "B 57%, O 43%", "motion": "stretches B–O"}, {"frequency_cm-1": 1102, "symmetry": "B (⊥ b)", "relative_intensity": 20, "raman_active": true, "kinetic_energy": "B 56%, O 44%", "motion": "stretches B–O"}, {"frequency_cm-1": 1116, "symmetry": "A (∥ b)", "relative_intensity": 2, "raman_active": true, "kinetic_energy": "B 62%, O 38%", "motion": "stretches B–O"}, {"frequency_cm-1": 1116, "symmetry": "B (⊥ b)", "relative_intensity": 6, "raman_active": true, "kinetic_energy": "B 64%, O 36%", "motion": "stretches B–O"}, {"frequency_cm-1": 1126, "symmetry": "B (⊥ b)", "relative_intensity": 12, "raman_active": true, "kinetic_energy": "B 55%, O 45%", "motion": "stretches B–O"}, {"frequency_cm-1": 1146, "symmetry": "A (∥ b)", "relative_intensity": 1, "raman_active": true, "kinetic_energy": "B 55%, O 45%", "motion": "stretches B–O"}, {"frequency_cm-1": 1252, "symmetry": "A (∥ b)", "relative_intensity": 0, "raman_active": true, "kinetic_energy": "B 72%, O 28%", "motion": "stretches B–O"}, {"frequency_cm-1": 1265, "symmetry": "B (⊥ b)", "relative_intensity": 41, "raman_active": true, "kinetic_energy": "B 74%, O 26%", "motion": "stretches B–O"}, {"frequency_cm-1": 1352, "symmetry": "B (⊥ b)", "relative_intensity": 8, "raman_active": true, "kinetic_energy": "B 71%, O 29%", "motion": "stretches B–O"}, {"frequency_cm-1": 1363, "symmetry": "A (∥ b)", "relative_intensity": 32, "raman_active": true, "kinetic_energy": "B 72%, O 27%", "motion": "stretches B–O"}, {"frequency_cm-1": 1382, "symmetry": "A (∥ b)", "relative_intensity": 12, "raman_active": true, "kinetic_energy": "B 74%, O 26%", "motion": "stretches B–O"}, {"frequency_cm-1": 1406, "symmetry": "B (⊥ b)", "relative_intensity": 100, "raman_active": true, "kinetic_energy": "B 73%, O 27%", "motion": "stretches B–O"}, {"frequency_cm-1": 1424, "symmetry": "A (∥ b)", "relative_intensity": 0, "raman_active": true, "kinetic_energy": "B 70%, O 30%", "motion": "stretches B–O"}, {"frequency_cm-1": 1449, "symmetry": "B (⊥ b)", "relative_intensity": 26, "raman_active": true, "kinetic_energy": "B 72%, O 28%", "motion": "stretches B–O"}]}, "ground_state": {"method": "r²SCAN", "program": "dft", "energy_above_hull_meV_per_atom": 0, "magnetic_order": "none"}, "notes_on_the_results": {"notes": ["The second strongest line, at 932 cm⁻¹, is 93% as strong as the strongest, so a small error could make them change places.", "The Born charges, as means over directions and each element's atoms, are 2.41 for Ca, 4.15 for La, 2.38 for B and −1.82 for O. A line's dipole needn't follow from the mean Born charges, since their principal values run from 0.76 to 3.64 for B and from −3.85 to −0.73 for O."]}, "run_times": {"this_property": ["r²SCAN DFPT Γ-point phonons, permittivity and Born charges with their ground state (32 atoms, 36 k-points, further k-points of its own for the field's response): 85 s on 16 vCPUs (AMD EPYC)."]}}